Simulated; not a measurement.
{"formula": "NdZnSbO", "space_group": "P4/nmm", "property": "phonon spectrum", "method": {"name": "harmonic phonons by finite displacements in r²SCAN", "program": "Our DFT code for the forces and phonopy 4.13 for the interpolation, with our own scripts for the force constants and sums", "known_error": "In our tests of r²SCAN on insulators without moments, the highest optical frequency at Γ, without any longitudinal shift, was typically 1.3% from the measured one (91 crystals) and the entropy at 298 K 1.2% (62), with nine in ten within about 6 and 4%, but one soft polar mode was 30% too low."}, "notes": ["The force constants are from frozen waves at 7 distinct wavevectors, on a superlattice that is at least 11 Å across.", "The LO–TO splitting is from Born charges and ε∞ found by perturbation theory in our DFT code with r²SCAN.", "The optical frequencies at Γ are without the shift of the longitudinal modes.", "The sums over the modes are given whether or not the crystal survives to each temperature, and leave out anharmonicity and thermal expansion.", "The sums also lack the part of the 4f electrons that are held in the core.", "An instability between the calculated wavevectors could be missed, as could a weak one to a uniform strain.", "The Debye temperature is that of a Debye spectrum with the same mean frequency, and can lie far from the usual one, which rests on the sound waves.", "The dispersion's lines are in the reciprocal axes of the conventional cell, and run from Γ up to the wave that doubles the primitive cell. A point with * is interpolated, which is least sure for the lowest branches, and can make a real mode imaginary. At ζ = 0 the longitudinal modes have their shift for that direction.", "Our tests of these vibrations against measurement had no crystal with a partly filled 4f shell in the core.", "The values leave out spin–orbit coupling.", "The remaining notes are on the crystal's structure and ground state.", "Nd is calculated as trivalent, with its 4f electrons held in the core, so their moment and levels are left out. Its PAW file is pslibrary's, regenerated with an added f projector that was set by agreement with VASP.", "The ground state's band edges weren't searched for again with spin–orbit coupling, so its gap with that may be too wide. The ground state's two gaps alone don't show whether spin–orbit coupling has inverted the bands.", "With spin–orbit coupling a gap in r²SCAN is usually too narrow, unless the bands are inverted, so it needn't be nearer the real one than the gap without.", "The ground state's values with spin–orbit coupling are our DFT code's without it, plus the changes that VASP finds in r²SCAN, since our DFT code can't add it with our PAW files that hold 4f electrons in the core."], "caution": "The crystal's structure or ground state is in some doubt; see the notes after the results.", "values": {"has_imaginary_modes": false, "highest_frequency_cm-1": 515, "optical_frequencies_at_gamma_cm-1": [54, 54, 57, 57, 75, 120, 124, 124, 131, 131, 147, 157, 157, 171, 197, 321, 321, 333, 407, 441, 441], "highest_longitudinal_frequency_at_gamma_cm-1": 506, "frequencies_at_zone_boundary_cm-1": {"Z": [20, 20, 37, 37, 59, 61, 70, 70, 120, 121, 121, 132, 132, 151, 157, 157, 170, 211, 323, 323, 332, 441, 441, 506], "X": [46, 46, 51, 51, 84, 84, 103, 103, 110, 110, 145, 145, 151, 151, 168, 168, 188, 188, 339, 339, 386, 386, 451, 451], "R": [46, 46, 56, 56, 76, 76, 103, 103, 111, 111, 145, 145, 153, 153, 169, 169, 187, 187, 333, 333, 386, 386, 456, 456], "M": [47, 47, 83, 83, 101, 101, 102, 102, 116, 116, 132, 132, 161, 161, 183, 183, 196, 196, 299, 299, 309, 309, 515, 515], "A": [49, 49, 83, 83, 101, 101, 104, 104, 115, 115, 134, 134, 162, 162, 184, 184, 193, 193, 301, 301, 309, 309, 510, 510]}, "dispersion_cm-1": {"(ζ, 0, 0)": {"ζ = 0": [0, 0, 0, 54, 57, 57, 57, 75, 120, 124, 124, 131, 147, 153, 157, 157, 171, 197, 321, 333, 386, 407, 441, 441], "ζ = 1/8*": [18, 20, 41, 59, 60, 61, 65, 78, 118, 122, 132, 133, 148, 156, 157, 157, 167, 194, 326, 332, 392, 397, 437, 448], "ζ = 1/4*": [29, 42, 60, 62, 63, 73, 75, 96, 117, 118, 135, 145, 151, 154, 158, 160, 173, 187, 330, 341, 367, 418, 426, 456], "ζ = 3/8*": [36, 51, 57, 57, 70, 88, 90, 106, 112, 116, 139, 144, 150, 156, 165, 165, 184, 186, 332, 350, 362, 409, 437, 457], "ζ = 1/2": [46, 46, 51, 51, 84, 84, 103, 103, 110, 110, 145, 145, 151, 151, 168, 168, 188, 188, 339, 339, 386, 386, 451, 451]}, "(ζ, ζ, 0)": {"ζ = 0": [0, 0, 0, 54, 57, 57, 57, 75, 120, 124, 124, 131, 147, 153, 157, 157, 171, 197, 321, 333, 386, 407, 441, 441], "ζ = 1/8*": [27, 34, 48, 60, 63, 71, 73, 79, 113, 127, 136, 139, 147, 154, 158, 160, 167, 190, 314, 334, 382, 415, 426, 458], "ζ = 1/4*": [46, 55, 65, 69, 75, 87, 94, 99, 105, 127, 137, 146, 150, 161, 162, 167, 178, 182, 304, 329, 351, 385, 464, 485], "ζ = 3/8*": [44, 52, 80, 80, 90, 94, 101, 102, 112, 121, 133, 137, 158, 161, 178, 182, 186, 190, 298, 317, 320, 334, 501, 506], "ζ = 1/2": [47, 47, 83, 83, 101, 101, 102, 102, 116, 116, 132, 132, 161, 161, 183, 183, 196, 196, 299, 299, 309, 309, 515, 515]}, "(0, 0, ζ)": {"ζ = 0": [0, 0, 0, 54, 54, 57, 57, 91, 120, 124, 124, 131, 131, 147, 157, 157, 171, 211, 321, 321, 333, 441, 441, 506], "ζ = 1/8*": [7, 7, 16, 49, 49, 61, 61, 89, 120, 124, 124, 131, 131, 148, 157, 157, 171, 211, 322, 322, 333, 441, 441, 506], "ζ = 1/4*": [13, 13, 32, 44, 44, 66, 66, 82, 120, 122, 122, 131, 131, 149, 157, 157, 170, 211, 322, 322, 333, 441, 441, 506], "ζ = 3/8*": [18, 18, 39, 39, 46, 69, 69, 72, 120, 121, 121, 131, 131, 151, 157, 157, 170, 211, 323, 323, 332, 441, 441, 506], "ζ = 1/2": [20, 20, 37, 37, 59, 61, 70, 70, 120, 121, 121, 132, 132, 151, 157, 157, 170, 211, 323, 323, 332, 441, 441, 506]}}, "density_of_states": {"bin_width_cm-1": 40, "percent_of_modes": [2, 18, 19, 19, 16, 0, 0, 3, 9, 3, 3, 4, 3]}, "mean_frequency_cm-1": 184, "mean_frequency_by_element_cm-1": {"Nd": 125, "Zn": 121, "Sb": 111, "O": 378}, "debye_temperature_of_the_mean_frequency_K": 352, "widest_gap_cm-1": 87, "branch_groups": [{"branches": 18, "range_cm-1": [0, 211], "kinetic_energy_percent": {"Sb": 33, "Zn": 33, "Nd": 32}}, {"branches": 6, "range_cm-1": [298, 515], "kinetic_energy_percent": {"O": 97}}], "zero_point_energy_meV_per_atom": 34.2, "vibrational_free_energy_meV_per_atom": {"50 K": 33, "100 K": 28, "200 K": 7, "298 K": -24, "600 K": -162, "1000 K": -404}, "vibrational_entropy_J_per_K_mol_atoms": {"50 K": 5.1, "100 K": 13.5, "200 K": 26.2, "298 K": 35.0, "600 K": 51.6, "1000 K": 64.2}, "isochoric_heat_capacity_J_per_K_mol_atoms": {"50 K": 8.6, "100 K": 15.5, "200 K": 20.9, "298 K": 22.8, "600 K": 24.4, "1000 K": 24.7}, "isochoric_specific_heat_at_298_K_J_per_g_K": 0.263, "mean_on_site_force_constant_N_per_m": {"Nd": 164, "Zn": 65, "Sb": 105, "O": 141}, "rms_displacement_along_one_axis_at_298_K_Å": {"Nd": 0.084, "Zn": 0.126, "Sb": 0.107, "O": 0.088}, "rms_displacement_along_one_axis_at_0_K_Å": {"Nd": 0.034, "Zn": 0.052, "Sb": 0.041, "O": 0.056}, "rms_displacement_by_axis_at_298_K_Å": {"Nd": {"c": 0.09, "perpendicular to c": 0.08}, "Zn": {"c": 0.137, "perpendicular to c": 0.121}, "Sb": {"c": 0.104, "perpendicular to c": 0.109}, "O": {"c": 0.099, "perpendicular to c": 0.082}}}, "structure": {"origin_choice": 2, "cell": {"a": 4.171, "c": 9.57}, "sites": [["Nd", "2c", 0.25, 0.25, 0.3829], ["Zn", "2a", 0.75, 0.25, 0], ["Sb", "2c", 0.25, 0.25, 0.8191], ["O", "2b", 0.75, 0.25, 0.5]], "relaxed_in": "r²SCAN", "starting_structure": "a calculated one from the Materials Project"}, "ground_state": {"method": "r²SCAN", "program": "our DFT code", "energy_above_hull_meV_per_atom": 0, "magnetic_order_without_4f_moments": "none"}, "notes_on_the_results": {"notes": ["The zone's boundary is listed only where a wave doubles the cell. The softest mode there has 65% of its kinetic energy on Nd and 23% on Sb, and moves the atoms mostly perpendicular to c.", "The remaining notes are on the crystal's structure and ground state.", "Without spin–orbit coupling, a narrow gap in r²SCAN of a compound of Sb, Te, Hg or Tl can be too wide as well as too narrow."]}, "run_times": {"this_property": ["Our DFT code, r²SCAN single point, 9 runs: from 17 s (8 atoms, 512 k-points) to 2.6 min (16 atoms, 256 k-points) on 4 vCPUs, summing to 15 min.", "Our DFT code, r²SCAN single point, 18 runs: from 21 s (8 atoms, 512 k-points) to 3.8 min (32 atoms, 128 k-points) on 16 vCPUs, summing to 26 min.", "Our DFT code, r²SCAN single point, 4 runs: from 4 s (16 atoms, 256 k-points) to 8 s (32 atoms, 128 k-points) on one H100 GPU, summing to 24 s.", "Our DFT code, r²SCAN DFPT permittivity and Born charges with their ground state (8 atoms, 256 k-points, 1,024-point k-mesh for the field's response in a reduced basis, 2,048-point k-mesh for the sum of the electric susceptibility): 1.7 min on 16 vCPUs (AMD EPYC).", "phonopy, phonon spectrum and thermal properties from given force constants (8 atoms): 2 s on 4 vCPUs (Intel Xeon).", "phonopy, phonon density of states from given force constants (8 atoms): 2 s on 4 vCPUs (AMD EPYC).", "phonopy, phonon dispersion from given force constants (8 atoms): 1 s on 4 vCPUs (Intel Xeon).", "Together these used 8.3 vCPU-hours and 24 s of an H100."]}}